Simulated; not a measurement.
{"formula": "Y3Al5O12", "space_group": "Ia-3d", "property": "a dopant's or impurity's charge states, levels and formation energy", "of": {"defect": "As on Al's site", "site": ["Al", "16a", 0, 0, 0]}, "series": ["Guests on Al's site in Y3Al5O12 (Ia-3d)", "As on Al's site in different crystals"], "results": {"r²SCAN": {"method": {"name": "r²SCAN supercell at one k-point, searched from several starting structures in PBEsol, corrected for its size, and set against HSE06's band edges, with the energies of the states that are stable or nearly so from a larger supercell of 160 atoms", "program": "VASP 6.6.1 for the supercells and the alignment of the band edges, and our DFT code for the host's permittivities, gap in HSE06 and competing phases, with our own scripts for the search, the relaxations and the size correction", "known_error": "As it's run here, against 16 measured levels of s and p elements on a site (12 in Si or Ge), this method was 0.09 eV off on average, or 7% of the gap (34% at worst), where guessing mid-gap is 31% off. That passed our mark. It gave no value for 2 more. The tests of the method as it's run here weren't blind: the calculation, and our rules for which values count, were refined after results on those cases had been seen, though nothing was fitted to them. Formation energies were checked only for 8 interstitial 3d metals in Si, and were 0.43 eV (16%) from measured ones on average, and mostly too low.", "formation_energies": "They are VASP's, all lowered by 0.08 eV, which is our DFT code's difference from it on single points at a charge of +2, each with its own elements. That is because VASP's PAW files here are lighter."}, "values": {"host_band_gap_in_HSE06_eV": 6.25, "stable_charges": [2, 0], "further_charges_may_be_stable": true, "transition_levels": [{"charges": "+2/0", "above_valence_band_eV": 3.54, "below_conduction_band_eV": 2.71}], "formation_energy_with_fermi_level_at_valence_band_top_eV": {"+2": -4.76, "+1": -0.88, "0": 2.33}, "formation_energy_with_fermi_level_in_mid_gap_eV": 1.5, "growth_for_these_energies": {"favours_the_defect": "most", "chemical_potentials_from_elements_at_0_K_eV": {"As": 0.0, "Al": -4.89}, "in_equilibrium_with": ["elemental As", "solid YAsO₄ from the Materials Project"]}, "capture_of_a_carrier": {"charge_before": 0, "captures": "hole", "zero_phonon_line_eV": 3.21, "relaxation_energy_eV": 1.34, "mean_phonon_energy_meV": 66, "huang_rhys_factor": 20.1, "classical_barrier_to_nonradiative_capture_eV": 0.66, "emission_peak_if_radiative_eV": 1.87, "emission_width_at_300_K_eV": 0.76}}, "bader_charges": {"method": "Bader's partition of r²SCAN's density in our DFT code, on VASP's structures and spins, in units of e. They are usually much smaller than formal charges.", "by_the_cell's_charge": {"+2": {"guest": 2.95, "atom_that_it_replaces": 2.61, "nearest_neighbours": [{"element": "O", "count": 6, "mean_charge": -1.46, "in_the_perfect_crystal": -1.64}]}, "0": {"guest": 1.78, "atom_that_it_replaces": 2.61, "nearest_neighbours": [{"element": "O", "count": 6, "mean_charge": -1.5, "in_the_perfect_crystal": -1.64}]}}}, "second_code": {"method": "Our DFT code repeated the stable states in r²SCAN as single points on VASP's structures and spins, with its own PAW files and its own energies of the elements. It then searched each for a lower electronic state, with the spin free and the atoms held. The structures, the band edges, any change in a larger supercell and any hydrogen-like estimate are taken from the first calculation, so those aren't checked.", "levels_above_valence_band": {"(+2/0)": {"VASP_eV": 3.54, "dft_eV": 3.58, "difference_as_percent_of_the_gap": 0.6}}, "formation_energy_from_the_elements_in_mid_gap": {"VASP_eV": 6.47, "dft_eV": 6.39, "difference_as_percent": -1.3}, "search_by_charge": {"+2": "It found no state more than 0.05 eV lower.", "0": "It found no state more than 0.05 eV lower."}}, "g0w0": {"method": "Our DFT code ran G₀W₀ from r²SCAN, without spin–orbit coupling, on the host's own cell, with a k-mesh of 2×2×2, and on the defect's closed shells, with the supercell's 80 sites and one k-point. A closed shell's quasiparticle gives the level with the atoms held, and our own code corrects that for the cell's size, taking its charge as a point. VASP's energy of the relaxation that follows is added where an electron leaves, and subtracted where one arrives. A level that takes several electrons at once is the mean of its steps. These levels weren't converged in the cell's size or checked against measurements, and a d or f level can depend strongly on the functional from which G₀W₀ starts.", "host's_gap_eV": 7.38, "levels": {"(+2/0)": {"r²SCAN's_level_as_percent_of_HSE06's_gap": 57, "G₀W₀'s_level_above_its_valence_band_eV": 4.09, "as_percent_of_its_gap": 55, "steps": [{"from_charge": 2, "to_charge": 1, "G₀W₀'s_level_with_the_atoms_held_eV": 6.24, "r²SCAN's_relaxation_energy_eV": 1.67}, {"from_charge": 0, "to_charge": 1, "G₀W₀'s_level_with_the_atoms_held_eV": 2.32, "r²SCAN's_relaxation_energy_eV": 1.34, "change_in_a_larger_supercell_eV": -0.04}]}}}}, "HSE06": {"method": {"name": "HSE06 supercell at one k-point, with the atoms relaxed from where r²SCAN left them after a search in PBEsol, and corrected for its size, with r²SCAN's changes of energy in a larger supercell of 160 atoms", "program": "Our DFT code, after the semilocal runs in VASP 6.6.1, with our own scripts for the search, the relaxations and the size correction", "known_error": "As it's run here, against 18 measured levels of s and p elements on a site (13 in Si or Ge), this method was 0.08 eV off on average, or 9% of the gap (36% at worst), and mostly too high, where guessing mid-gap is 32% off. That passed our mark. The tests of the method as it's run here weren't blind: the calculation, and our rules for which values count, were refined after results on those cases had been seen, though nothing was fitted to them."}, "values": {"host_band_gap_eV": 6.28, "stable_charges": [2, 0], "further_charges_may_be_stable": true, "transition_levels": [{"charges": "+2/0", "above_valence_band_eV": 3.61, "below_conduction_band_eV": 2.67}]}}, "DD-RSH-CAM": {"method": {"name": "DD-RSH-CAM supercell at one k-point, with the atoms relaxed from where r²SCAN left them after a search in PBEsol, and corrected for its size, with r²SCAN's changes of energy in a larger supercell of 160 atoms", "program": "Our DFT code, after the semilocal runs in VASP 6.6.1, with our own scripts for the search, the relaxations and the size correction", "known_error": "As it's run here, against 16 measured levels of s and p elements on a site (13 in Si or Ge), this method was 0.10 eV off on average, or 10% of the gap (42% at worst), and mostly too high, where guessing mid-gap is 31% off. That passed our mark. It gave no value for 2 more. The tests of the method as it's run here weren't blind: the calculation, and our rules for which values count, were refined after results on those cases had been seen, though nothing was fitted to them."}, "values": {"host_band_gap_eV": 8.08, "stable_charges": [2, 0], "further_charges_may_be_stable": true, "transition_levels": [{"charges": "+2/0", "above_valence_band_eV": 5.07, "below_conduction_band_eV": 3.01}]}}}, "agreement": "The functionals r²SCAN, HSE06 and DD-RSH-CAM agree that this defect can turn positive (a donor level), and that it is stable at a charge of +2 and 0. A level counts here however deep it is, and needn't dope the crystal. Further charges may be stable in each. The one level that can be compared is (+2/0): r²SCAN, HSE06 and DD-RSH-CAM put it 57%, 57% and 63% of the way up their gaps, and differ by 6% of the gap. These results aren't independent: the hybrids start from r²SCAN's structures and spins, or from each other's, and try no other charge, and r²SCAN takes HSE06's band edges.", "formation_energy_from_the_elements_in_mid_gap": {"about": "The guest comes from its element at 0 K, and any atom that it replaces returns to its own, so no compound limits their chemical potentials. The Fermi level is in the middle of HSE06's gap, and each method has its own lowest charge there. The elements have r²SCAN's structures and magnetic orders in each method, but for weak moments and moves worth under 0.05 eV, and any change that r²SCAN found in a larger supercell is added in each. Unless it's noted otherwise, the r²SCAN and rev-vdW-DF2 values are VASP's, shifted by our DFT code's difference from it on single points in r²SCAN. The HSE06 value comes from the same code and supercells as its levels, with no dispersion forces. The rev-vdW-DF2 value comes from single points in VASP on r²SCAN's structures and spins, at each charge within 0.5 eV of the lowest in r²SCAN. HSE06's and rev-vdW-DF2's formation energies haven't been checked against measurements.", "r²SCAN": {"program": "VASP, shifted towards our DFT code", "charge": 2, "energy_eV": 6.39}, "HSE06": {"program": "our DFT code", "charge": 2, "energy_eV": 6.18, "by_charge_with_fermi_level_at_valence_band_top_eV": {"+2": -0.1, "0": 7.12}}, "rev-vdW-DF2": {"program": "VASP, shifted towards our DFT code", "charge": 2, "energy_eV": 6.32}, "agreement": {"on_the_sign": "they agree", "spread_eV": 0.21, "spread_as_percent_of_the_mean_size": 3}}, "explaining_quantities": {"about": "These are for the first supercell, and the charges that came out stable, except those whose energy is only an estimate. Each functional relaxes from the last one's structure, and stops once it's predicted to gain under 8 meV more (16 in r²SCAN, after its first step), so distances may be a few hundredths of an Å off its own minimum, or still the last one's. One k-point can split bonds that should be equal, by as much as 6% for a soft centre in a narrow gap, and so a splitting of that size doesn't show a real distortion. A guest's move off its site may be false too. Orbitals are Kohn–Sham ones at the supercell's one k-point, which misses the band edges, and count from that functional's own valence-band top with no correction for the cell's charge, so they aren't transition levels. The nearest atoms needn't all be bonded.", "host_band_edges_on_r²SCAN's_structure_with_the_mean_potentials_aligned": {"r²SCAN": {"valence_band_top_eV": 0.0, "conduction_band_bottom_eV": 5.12}, "HSE06": {"valence_band_top_eV": -0.83, "conduction_band_bottom_eV": 5.42}}, "host_static_permittivity_in_r²SCAN_principal_values": [11.2, 11.2, 11.2], "r²SCAN": {"moments_and_shares": "within VASP's atomic spheres", "nearest_atoms_of_the_replaced_atom_Å": {"O": [1.92, 1.92, 1.92, 1.92, 1.92, 1.92]}, "by_charge": {"+2": {"nearest_atoms_Å": {"O": [1.84, 1.84, 1.84, 1.84, 1.84, 1.84]}, "guest_off_its_site_Å": 0.0, "largest_move_of_a_host_atom_Å": 0.1, "the_cell's_moment_μB": 0, "highest_filled_orbital": {"eV": -0.15, "percent_on_the_guest": 0}, "lowest_empty_orbital": {"eV": 4.48, "percent_on_the_guest": 36}}, "0": {"nearest_atoms_Å": {"O": [2.09, 2.1, 2.1, 2.11, 2.11, 2.12]}, "guest_off_its_site_Å": 0.01, "largest_move_of_a_host_atom_Å": 0.21, "the_cell's_moment_μB": 0, "highest_filled_orbital": {"eV": 1.93, "percent_on_the_guest": 27}, "lowest_empty_orbital": {"eV": 5.34, "percent_on_the_guest": 1}}}}, "HSE06": {"moments_and_shares": "Hirshfeld's and Voronoi's, in our DFT code", "nearest_atoms_of_the_replaced_atom_Å": {"O": [1.93, 1.93, 1.92, 1.93, 1.93, 1.93]}, "by_charge": {"+2": {"nearest_atoms_Å": {"O": [1.83, 1.84, 1.84, 1.83, 1.84, 1.83]}, "guest_off_its_site_Å": 0.0, "largest_move_of_a_host_atom_Å": 0.1, "the_cell's_moment_μB": 0, "highest_filled_orbital": {"eV": -0.16, "percent_on_the_guest": 0}, "lowest_empty_orbital": {"eV": 5.9, "percent_on_the_guest": 25}}, "0": {"nearest_atoms_Å": {"O": [2.08, 2.08, 2.09, 2.1, 2.11, 2.11]}, "guest_off_its_site_Å": 0.01, "largest_move_of_a_host_atom_Å": 0.19, "the_cell's_moment_μB": 0, "highest_filled_orbital": {"eV": 2.36, "percent_on_the_guest": 24}, "lowest_empty_orbital": {"eV": 6.52, "percent_on_the_guest": 1}}}}, "DD-RSH-CAM": {"moments_and_shares": "Hirshfeld's and Voronoi's, in our DFT code", "nearest_atoms_of_the_replaced_atom_Å": {"O": [1.92, 1.92, 1.92, 1.92, 1.92, 1.92]}, "by_charge": {"+2": {"nearest_atoms_Å": {"O": [1.83, 1.83, 1.83, 1.83, 1.83, 1.83]}, "guest_off_its_site_Å": 0.0, "largest_move_of_a_host_atom_Å": 0.11, "the_cell's_moment_μB": 0, "highest_filled_orbital": {"eV": -0.15, "percent_on_the_guest": 0}, "lowest_empty_orbital": {"eV": 8.05, "percent_on_the_guest": 21}}, "0": {"nearest_atoms_Å": {"O": [2.08, 2.08, 2.09, 2.1, 2.11, 2.11]}, "guest_off_its_site_Å": 0.01, "largest_move_of_a_host_atom_Å": 0.19, "the_cell's_moment_μB": 0, "highest_filled_orbital": {"eV": 2.88, "percent_on_the_guest": 26}, "lowest_empty_orbital": {"eV": 8.32, "percent_on_the_guest": 1}}}}}, "structure": {"host": {"relaxed_in": "r²SCAN", "relaxed_by": "our DFT code", "cell": {"a": 12.01}, "sites": [["Y", "24c", 0.125, 0, 0.25], ["Al", "16a", 0, 0, 0], ["Al", "24d", 0.375, 0, 0.25], ["O", "96h", 0.0307, 0.0504, 0.649]], "starting_structure": "a measured one from the Crystallography Open Database"}, "defect_in_r²SCAN": {"supercell_vectors_Å": [[6.005, 6.005, -6.005], [6.005, 6.005, 6.005], [6.005, -6.005, -6.005]], "the_16_nearest_atoms_from_the_guest_by_charge_Å": {"+2": [["O", 1.73, -0.35, 0.54], ["O", 0.35, -0.54, -1.73], ["O", -0.34, 0.54, 1.73], ["O", -1.73, 0.34, -0.54], ["O", -0.54, -1.73, 0.34], ["O", 0.54, 1.73, -0.35], ["Al", 1.51, 0.03, -3.0], ["Al", -1.51, -0.03, 3.0], ["Al", -3.0, 1.51, 0.03], ["Al", 3.0, -1.51, -0.03], ["Al", -0.03, 3.0, -1.51], ["Al", 0.03, -3.0, 1.52], ["Y", 3.09, 1.54, 0.01], ["Y", -1.54, -0.01, -3.09], ["Y", 0.01, 3.09, 1.53], ["Y", -3.09, -1.54, -0.01]], "0": [["O", 0.71, 1.93, -0.37], ["O", 0.37, -0.72, -1.93], ["O", 1.93, -0.37, 0.72], ["O", -1.95, 0.37, -0.73], ["O", -0.38, 0.73, 1.95], ["O", -0.74, -1.95, 0.37], ["Y", 3.04, 1.51, 0.03], ["Y", 0.02, 3.04, 1.52], ["Y", 1.51, 0.02, 3.05], ["Y", -1.52, -0.03, -3.04], ["Y", -3.05, -1.51, -0.02], ["Y", -0.03, -3.05, -1.51], ["Al", 1.51, -0.01, -3.07], ["Al", 3.06, -1.52, 0.01], ["Al", 0.0, 3.07, -1.52], ["Al", -1.52, 0.0, 3.07]]}}}, "notes": {"on all the methods": ["Charges from +2 to 0 were calculated, in a supercell of 80 atoms whose images lie 10.4 Å apart. There, at one mean-value k-point, away from Γ, VASP relaxed 40 defect structures with PBEsol, and then, with r²SCAN, the best at each charge that the defect held. A relaxation stops, often at its first step in the second functional, once it is predicted to gain under 4 meV more in the first or 8 meV in the second (16 after its first step), and that gain is counted. One that runs out of steps may have up to 50 meV left. The size correction (after Kumagai and Oba) uses a static permittivity of 11.2. Of the structures in PBEsol, 12 began from random distortions on the reported site, at charges of +2, +1 and 0. Where PBEsol left other forms near the best there, the lowest few were relaxed in r²SCAN too. That stage found no clearly lower state that is counted. Each of two sites of Al had its own search through the charges. The numbers here are for the site Al1, on which the defect costs least in r²SCAN, to within 0.05 eV, at a charge of 0.", "No run was made at a negative charge, since the search stops where PBEsol shows no level of the defect's own for more electrons, so such a state isn't ruled out.", "The levels on the other site are only for information, and are from r²SCAN's energies in the first supercell, counted from HSE06's valence-band top. On Al2 it costs 0.27 eV less in mid-gap, and has (+2/0) at 3.76 eV; (0/−2) at 5.35 eV.", "Only the nearest neighbours are listed, so longer bonds may be left out.", "An element's sites are numbered in the order in which the structure lists them.", "Every value leaves out spin–orbit coupling, which in r²SCAN hardly changes the host's gap.", "The host was relaxed with its symmetry kept. On a coarser k-mesh that both codes took, VASP's gap with the supercell's PAW files differs from our DFT code's in HSE06 by +0.012 eV (+0.2%).", "DD-RSH-CAM's share of exact exchange comes from the electronic permittivity in r²SCAN, and wasn't made self-consistent. Fitted to the screening in the random-phase approximation on r²SCAN's bands, its inverse range is 1.45 Å⁻¹.", "The search can still miss a lower structure. In 91 settled defects of a random sample, twelve further random starting structures at each charge that they held lowered the least energy at some Fermi level by over 0.1 eV in 11, in r²SCAN's first supercell. The median of those falls was 0.4 eV (17% of the gap), and the largest 1.9 eV. Counting unstable charges too, 27 of 424 states fell by over 0.1 eV. This record's values include no such further random structures.", "To scale any error here, 0.1 eV is 1.6% of this crystal's gap in HSE06. The tests and other runs of ours that the methods' notes cite mostly used earlier builds of the programs."], "on r²SCAN": ["Aligned by the mean electrostatic potential, HSE06's valence-band top lies 0.83 eV below r²SCAN's, and its conduction-band bottom 0.31 eV above r²SCAN's, whose gap is 5.12 eV with the supercell's settings. Unless it is said below, a deep level stays put while those edges move, so its depth changes by that edge's shift.", "With r²SCAN, VASP also relaxed the states that are stable or nearly so in a larger supercell, of 160 atoms whose images lie 12.0 Å apart, and corrected them likewise. That changed their energies by 0.00 eV at +2, +0.01 eV at +1 and −0.03 eV at 0. The results include those changes, while the structures and the relaxation that follows a capture are the first cell's. Any other charge takes the change of the nearest one that was repeated. Counting from the valence-band top, the first cell alone gave (+2/0) at 3.56 eV.", "The level (+2/0) takes more than one electron at once (negative U), and there the charge +1 lies 0.34 eV higher.", "At a charge of +2, it has 6 O at 1.84 Å, where Al had 6 O at 1.92 Å. At a charge of 0, it has 6 O at 2.09 to 2.12 Å, where Al had 6 O at 1.92 Å.", "At a charge of 0 the defect can capture a hole from the valence-band top, which frees 3.21 eV. The atoms then move, by 1.6 amu^½ Å in mass-weighted distance, and give 1.34 eV to phonons, so the emission peaks at 1.87 eV. Of that relaxation, 0.41 eV is the correction for the cell's size, mostly for the ions' polarisation beyond it. The motion and its forces are only those within the cell. By the forces that set off that motion, the phonons' mean energy is 66 meV, and so the Huang–Rhys factor is 20. That makes the band 0.70 eV wide at half its height in the cold, and 0.76 eV at 300 K. The two states' parabolas cross 0.66 eV up, which is the classical barrier to capture without light. Any error in HSE06's gap passes into these energies. This capture is at the level (+1/0), 3.21 eV above the valence-band top and 3.05 eV below the conduction-band bottom. That isn't among the levels above, since the state at a charge of +1 misses being stable by 0.34 eV where it comes nearest. In that state, with one unpaired electron and 31% of the atoms' spin on one As, it has 6 O at 1.98 Å, where Al had 6 O at 1.92 Å. Stiff modes rule the phonons' mean energy, so the Huang–Rhys factor is a lower bound. The hole is taken from its band's edge, though by this method it first traps itself in this crystal, by 0.66 eV, which would lower the zero-phonon line by as much. In our tests of an earlier version of this method in GaN, emission peaks were 0.15 to 0.9 eV too low, or 4 to 26% of its gap.", "O₂ is taken as no richer than at 1000 K and 1 bar, and all else is at 0 K. With the Fermi level less than 2.38 eV above the valence-band top its energy is below zero, so it would form until it had pushed the Fermi level back.", "HSE06 often makes so wide a gap too narrow, by a few tenths of an eV or, in the widest, by over 2 eV, so levels may lie further from one edge or both than is given, and one just inside the true gap may be missed. The edges' error also passes into the formation energies of charged states, and of those with a shallow or localised carrier.", "The chemical potentials rest on energies at 0 K in r²SCAN, by our DFT code, of the elements, the host and any competing phases, each relaxed within its symmetry and searched for lower magnetic states in small cells. Those phases were picked from lists of known and predicted crystals by earlier calculations and learned potentials' estimates, so one may have been missed. Unmeasured cells that seem to be only the host with a little of the guest weren't counted."], "on HSE06": ["Our DFT code then relaxed the perfect cell and three of the defect's structures in HSE06, on the same lattice. The perfect cell's atoms moved by up to 0.01 Å, which gained 0.02 eV, and the defect's structures were given the same moves beforehand. The valence-band top and the gap of 6.28 eV are HSE06's by our DFT code for the crystal's own cell, whose atoms were relaxed likewise, but on a k-mesh and with its symmetry kept. That widened the gap by 0.03 eV.", "At each structure's end our DFT code searched for a lower electronic state, with the net spin free. The atoms were held in that search, so it can miss a state that is lower only once they have moved. For the states that count it found none more than 0.03 eV lower.", "With r²SCAN, VASP also relaxed the states that are stable or nearly so in a larger supercell, of 160 atoms whose images lie 12.0 Å apart, and corrected them likewise. That changed their energies by 0.00 eV at +2, +0.01 eV at +1 and −0.03 eV at 0. HSE06 wasn't run in that cell, and its energies at those charges are given the same changes. Any other charge takes the change of the nearest one that was repeated.", "As the Fermi level rises through the gap, the defect's charge goes from +2 to 0. (+2/0) lies 3.61 eV above the valence-band top and 2.67 eV below the conduction-band bottom. It takes more than one electron at once (negative U), and there the charge +1 lies 0.44 eV higher. No negative state was found to be stable in the gap.", "Counting from the valence-band top, the study from r²SCAN's energies, in HSE06's gap of 6.25 eV on r²SCAN's structure, has (+2/0) at 3.54 eV.", "At a charge of +2, it has 6 O at 1.83 Å, where Al had 6 O at 1.93 Å. At a charge of 0, it has 6 O at 2.08 to 2.11 Å, where Al had 6 O at 1.93 Å.", "The defect's own relaxation in HSE06 gained 0.01 eV at +2, 0.01 eV at +1 and 0.01 eV at 0.", "The following capture's numbers are only for information, and aren't settled, since one of its two states isn't counted as stable. At a charge of 0 the defect can capture a hole from the valence-band top, which frees 3.17 eV. The atoms then move, by 1.7 amu^½ Å in mass-weighted distance, and give 1.37 eV to phonons, so the emission peaks at 1.81 eV. Of that relaxation, 0.42 eV is the correction for the cell's size, mostly for the ions' polarisation beyond it. The motion and its forces are only those within the cell. By the forces that set off that motion, the phonons' mean energy is 69 meV, and so the Huang–Rhys factor is 20. That makes the band 0.72 eV wide at half its height in the cold, and 0.78 eV at 300 K. The two states' parabolas cross 0.60 eV up, which is the classical barrier to capture without light. Any error in HSE06's gap passes into these energies. This capture is at the level (+1/0), 3.17 eV above the valence-band top and 3.11 eV below the conduction-band bottom. That isn't among the levels above, since the state at a charge of +1 misses being stable by 0.44 eV where it comes nearest. In that state, with one unpaired electron, it has 6 O at 1.97 Å, where Al had 6 O at 1.93 Å.", "HSE06 often makes so wide a gap too narrow, by a few tenths of an eV or, in the widest, by over 2 eV, so levels may lie further from one edge or both than is given, and one just inside the true gap may be missed."], "on DD-RSH-CAM": ["Our DFT code then relaxed the perfect cell and three of the defect's structures in DD-RSH-CAM, on the same lattice. The perfect cell's atoms moved by up to 0.02 Å, which gained 0.08 eV, and the defect's structures were given the same moves beforehand. The valence-band top and the gap of 8.08 eV are DD-RSH-CAM's by our DFT code for the crystal's own cell, whose atoms were relaxed likewise, but on a k-mesh and with its symmetry kept. That widened the gap by 0.01 eV. DD-RSH-CAM's share of exact exchange falls from 100% at short range to 29% at long range, which is the inverse of the crystal's electronic permittivity, and is half way between at 0.3 Å.", "At each structure's end our DFT code searched for a lower electronic state, with the net spin free. The atoms were held in that search, so it can miss a state that is lower only once they have moved. For the states that count it found none more than 0.03 eV lower.", "With r²SCAN, VASP also relaxed the states that are stable or nearly so in a larger supercell, of 160 atoms whose images lie 12.0 Å apart, and corrected them likewise. That changed their energies by 0.00 eV at +2, +0.01 eV at +1 and −0.03 eV at 0. DD-RSH-CAM wasn't run in that cell, and its energies at those charges are given the same changes. Any other charge takes the change of the nearest one that was repeated.", "As the Fermi level rises through the gap, the defect's charge goes from +2 to 0. (+2/0) lies 5.07 eV above the valence-band top and 3.01 eV below the conduction-band bottom. It takes more than one electron at once (negative U), and there the charge +1 lies 0.57 eV higher. No negative state was found to be stable in the gap.", "Counting from the valence-band top, the study from r²SCAN's energies, in HSE06's gap of 6.3 eV, has (+2/0) at 3.54 eV. That puts (+2/0) 2.71 eV below HSE06's conduction-band bottom.", "At a charge of +2, it has 6 O at 1.83 Å, where Al had 6 O at 1.92 Å. At a charge of 0, it has 6 O at 2.08 to 2.11 Å, where Al had 6 O at 1.92 Å.", "The defect's own relaxation in DD-RSH-CAM gained 0.05 eV at +2, 0.03 eV at +1 and 0.02 eV at 0.", "In our tests on oxides of Zn, Cd or main-group metals, DD-RSH-CAM's gap was usually wider than the measured one, in nine of them by 0.7 eV on average. So this gap may be too wide, and levels may lie nearer one edge or both than is given."]}, "run_times": ["HSE06 single point, with a search for lower states, in our DFT code, 2 runs (80 atoms): 205 to 1,282 s each on 8 vCPUs (AMD EPYC, Intel Xeon).", "HSE06 relaxation, with a search for lower states, in our DFT code, 4 runs (80 atoms): 130 to 1,190 s each on 8 vCPUs (AMD EPYC, Intel Xeon).", "HSE06 band edges of the host in our DFT code (80 atoms): 66 s on 16 vCPUs (AMD EPYC).", "HSE06 relaxation of the host's own cell in our DFT code (80 atoms): 94 s on 8 vCPUs (AMD EPYC).", "HSE06 band edges of the host in our DFT code (80 atoms): 434 s on 8 vCPUs (Intel Xeon).", "DD-RSH-CAM single point, with a search for lower states, in our DFT code (80 atoms): 325 s on 8 vCPUs (AMD EPYC).", "DD-RSH-CAM relaxation, with a search for lower states, in our DFT code, 4 runs (80 atoms): 237 to 2,443 s each on 8 vCPUs (AMD EPYC, Intel Xeon).", "DD-RSH-CAM band edges of the host in our DFT code (80 atoms): 80 s on 16 vCPUs (AMD EPYC).", "DD-RSH-CAM relaxation of the host's own cell in our DFT code (80 atoms): 570 s on 8 vCPUs (Intel Xeon).", "DD-RSH-CAM band edges of the host in our DFT code (80 atoms): 540 s on 8 vCPUs (Intel Xeon).", "HSE06 single point of a reference in our DFT code, 2 runs (1 to 2 atoms): 11 to 57 s each on 8 vCPUs (AMD EPYC).", "r²SCAN single point, with a search for lower states, in our DFT code, 3 runs (80 atoms): 51 to 130 s each on 8 vCPUs (Intel Xeon).", "r²SCAN single point of a reference in our DFT code, 2 runs (1 to 2 atoms): 3 to 6 s each on 8 vCPUs (AMD EPYC).", "G₀W₀ of the host in our DFT code (80 atoms): 156 s on 16 vCPUs (Intel Xeon).", "G₀W₀ of a doped supercell in our DFT code, 2 runs (80 atoms): 147 to 468 s each on 16 vCPUs (Intel Xeon)."]}